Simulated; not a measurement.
{"material": "amorphous In₉Se₉₁", "nominal_atomic_percent": {"In": 9.0, "Se": 91.0}, "how_its_cells_were_made": "A learned potential (a NEP) cooled 6 melts of about 100 atoms (starting temperature 1200 K) at 0.7 K/ps, under 0.3 GPa, and another, PET-MAD, annealed them. VASP, in r²SCAN+rVV10 without spin, then relaxed each glass's atoms and volume at 0 K. The melts were cooled under a load, which was chosen to bring six trial glasses near their measured densities. So fast a quench leaves more disorder than a real glass has, and the composition may really crystallise or unmix.", "cell": "Number 2 of 6. One cell's values scatter about the glass's.", "atoms_in_the_cell": {"In": 8, "Se": 90}, "structure": {"method": "A learned potential's quench, last relaxed in r²SCAN+rVV10 by our DFT code.", "cubic_cell_side_angstrom": 14.371, "positions_angstrom": {"In": [[13.34, 5.34, 4.09], [1.56, 8.92, 12.82], [2.55, 5.12, 3.48], [0.63, 2.45, 2.34], [0.06, 6.11, 11.08], [3.5, 6.24, 11.57], [4.83, 6.68, 7.02], [1.32, 5.43, 14.36]], "Se": [[4.48, 3.75, 9.46], [13.46, 4.1, 0.75], [3.26, 1.58, 5.38], [1.77, 4.23, 11.86], [9.74, 3.75, 14.18], [9.83, 1.83, 6.28], [14.17, 13.71, 0.45], [12.56, 7.03, 5.87], [13.84, 11.01, 2.27], [6.07, 0.61, 12.88], [11.98, 2.05, 5.38], [12.91, 2.56, 13.4], [11.27, 13.0, 7.08], [4.9, 9.27, 7.1], [1.52, 10.39, 1.15], [10.69, 10.37, 10.83], [9.56, 2.92, 9.9], [10.08, 13.66, 14.13], [7.79, 7.98, 13.58], [11.66, 1.9, 10.28], [9.3, 11.58, 7.18], [3.31, 4.67, 7.64], [4.75, 13.23, 7.35], [14.33, 4.04, 8.26], [6.96, 9.28, 8.25], [9.88, 6.78, 10.7], [1.79, 10.47, 6.62], [11.74, 13.38, 12.49], [0.67, 6.7, 2.54], [7.97, 13.02, 5.91], [8.71, 7.17, 6.11], [8.06, 14.19, 2.51], [11.64, 3.39, 3.46], [12.03, 10.09, 1.06], [13.84, 7.27, 13.34], [4.78, 0.0, 9.45], [7.33, 6.22, 7.8], [4.91, 6.08, 4.27], [5.04, 10.5, 1.62], [6.63, 3.21, 8.63], [2.87, 3.53, 1.42], [2.64, 0.35, 3.45], [6.02, 11.13, 9.49], [0.73, 2.13, 9.4], [10.13, 7.58, 12.77], [6.68, 8.42, 11.63], [0.86, 3.59, 4.82], [9.99, 5.73, 1.12], [8.03, 4.4, 12.71], [6.89, 0.91, 9.53], [13.94, 11.54, 9.02], [12.92, 11.36, 6.9], [5.88, 2.56, 3.22], [6.23, 11.28, 3.5], [2.79, 12.67, 12.59], [7.85, 12.17, 10.46], [3.34, 7.13, 14.0], [9.76, 3.72, 7.68], [3.21, 9.19, 2.34], [3.71, 10.55, 12.77], [9.72, 5.44, 4.83], [1.85, 7.87, 10.26], [10.95, 8.55, 2.45], [1.4, 13.09, 8.37], [7.1, 11.97, 12.77], [1.81, 8.21, 5.63], [0.47, 1.21, 13.5], [9.57, 13.56, 4.17], [6.01, 4.03, 5.02], [5.91, 6.33, 10.7], [7.52, 9.41, 4.22], [5.36, 14.08, 0.57], [9.0, 11.56, 14.02], [11.03, 13.99, 10.34], [3.04, 13.77, 0.29], [13.0, 9.63, 10.95], [9.84, 9.76, 4.17], [6.06, 4.18, 14.0], [10.26, 8.83, 9.22], [8.05, 2.15, 2.34], [5.32, 0.55, 5.82], [8.4, 5.54, 2.81], [4.86, 2.61, 12.74], [0.27, 7.11, 6.98], [14.3, 11.06, 12.24], [13.32, 0.43, 2.36], [12.64, 5.05, 9.56], [0.31, 0.59, 7.6], [2.86, 11.65, 4.97], [1.09, 13.11, 4.15]]}}, "density": {"method": "The volume that VASP's r²SCAN+rVV10 gave after the learned potential's quench.", "known_error": "It was about 4% under the measured density in 32 chalcogenide glasses and films.", "g_per_cm3": 4.49}, "thermal_conductivity": {"method": "Calculated by the harmonic theory of Allen and Feldman, in r²SCAN+rVV10 without spin, by our plane-wave PAW DFT code. That relaxed the cell's atoms again at its volume, to 0.003 eV/Å, and found its force constants by perturbation theory, at 300 eV and Γ. They were interpolated to 4×4×4 wavevectors. The long-ranged forces of the Born charges are left out in this cell, where the filled and empty levels at that k-point, which may be a defect's, lie within 0.5 eV, and the levels there are smeared by 0.05 eV. A mode's diffusivity sums its couplings to the others by the heat flux, and we gave that sum's delta function a Gaussian's standard deviation of 0.35 meV, which is four spacings of the lower half of the modes. The modes have Bose–Einstein statistics, and the structure is frozen at every temperature. Anharmonicity, the long free paths of sound waves, any electrons' heat and a film's interfaces are left out.", "known_error": "It usually reads low, and it failed its check on changes. For about 35 chalcogenide glasses and films at room temperature, it gave a median of about 0.75 of the measured value, and 0.6 to 1.15 for eight in ten. Most bulk selenides read about 0.7, as did Ge₂Sb₂Te₅, the best-measured film, while one laboratory's films and two Te-rich glasses mostly read high. It followed the changes among bulk Ge–Ga–Se glasses, but among like tellurides it did worse than assuming none. Other temperatures are unchecked, and many such glasses soften or crystallise below 600 K.", "at_300_k_w_per_m_k": 0.147, "along_x_y_and_z_at_300_k_w_per_m_k": [0.163, 0.156, 0.123], "by_temperature_w_per_m_k": {"100 K": 0.137, "150 K": 0.143, "200 K": 0.146, "250 K": 0.147, "300 K": 0.147, "400 K": 0.148, "500 K": 0.148, "600 K": 0.149}}, "run_times": ["r²SCAN+rVV10 relaxation, perturbation theory and Allen–Feldman sums in our DFT code (98 atoms): 929 s on 16 vCPUs (AMD EPYC)."]}